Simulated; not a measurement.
{"formula": "K2MgH4", "space_group": "I4/mmm", "property": "point defect", "of": {"defect": "Mg vacancy"}, "method": {"name": "HSE06 supercell at one k-point, with the atoms held where r²SCAN left them after a search in PBEsol, and corrected for its size", "program": "VASP 6.6.1, with our DFT code for the band gap and the permittivities, and pydefect 0.10.1 for the correction"}, "notes": ["Charges from +2 to −2 were calculated, in a supercell of 63 atoms whose images lie 10.9 Å apart. There, at one mean-value k-point, away from Γ, VASP relaxed 27 defect structures with PBEsol, and then, with r²SCAN, the best at each charge that the defect held. A relaxation stops, often at its first step in the second functional, once it is predicted to gain under 4 meV more in the first or 8 meV in the second, and that gain is counted. One that runs out of steps may have up to 50 meV left. The size correction (after Kumagai and Oba) uses a static permittivity of 6.4 to 7.6 by axis.", "VASP then ran HSE06 on six of the defect's structures and on the perfect cell, with the atoms held. Those are the states that were stable in r²SCAN or might become so, and the hybrid hasn't tested any other charge. The valence-band top is the perfect cell's highest level, moved by r²SCAN's step from its k-point to the true top, and the gap of 4.5 eV is HSE06's by our DFT code.", "At a charge of 0 or above, the vacancy's holes can bond the anions around it in many ways. So further starting structures brought those anions together, or moved one towards the empty site. The most promising new structures, if any, were also relaxed in r²SCAN, and count where it finds them clearly lower. A still lower one isn't ruled out.", "Only the nearest neighbours are listed, so longer bonds may be left out.", "The remaining notes are on the crystal's structure and ground state.", "The gap in r²SCAN is typically 20 to 30% too narrow, by our tests."], "caution": "Some of these results are doubtful; see the notes after them.", "structure": {"cell": {"a": 4.009, "c": 13.529}, "sites": [["K", "4e", 0, 0, 0.3558], ["Mg", "2a", 0, 0, 0], ["H", "4c", 0, 0.5, 0], ["H", "4e", 0, 0, 0.1479]], "relaxed_in": "r²SCAN", "starting_structure": "a measured one, of the deuterated compound, from the Crystallography Open Database"}, "values": {"host_band_gap_eV": 4.51, "stable_charges": [2, 0, -2], "transition_levels": [{"charges": "+2/0", "above_valence_band_eV": 1.88, "below_conduction_band_eV": 2.64}, {"charges": "0/-2", "above_valence_band_eV": 3.04, "below_conduction_band_eV": 1.47}]}, "ground_state": {"method": "r²SCAN", "program": "our DFT code", "energy_above_hull_meV_per_atom": 0, "magnetic_order": "none"}, "notes_on_the_results": {"notes": ["As the Fermi level rises through the gap, the defect's charge goes from +2 to 0, then −2. (+2/0) lies 1.88 eV above the valence-band top and 2.64 eV below the conduction-band bottom. It takes more than one electron at once (negative U), and there the charge +1 lies 1.00 eV higher. (0/−2) lies 3.04 eV above the valence-band top and 1.47 eV below the conduction-band bottom. It takes more than one electron at once (negative U), and there the charge −1 lies 0.84 eV higher.", "Counting from the valence-band top, the study from r²SCAN's energies, in the same gap, has (+2/0) at 1.77 eV; (0/−2) at 2.96 eV.", "At a charge of −2, its 6 nearest H (at first 2.00 Å away) move by 0.2 to 0.5 Å outwards. At a charge of 0, one H atom nearby moves 3.3 Å, into the empty site, and then has 1 H at 0.76 Å. At a charge of +2, one H atom nearby moves 2.4 Å, into the empty site, and then has 1 H at 0.78 Å, while one other H atom moves 2.3 Å, and 4 atoms have between them formed 2 H–H bonds of 0.79 Å.", "At a charge of +2, HSE06 leaves a force of 0.8 eV/Å, net of any in the perfect cell, on an atom, so that state might gain up to some tenths of an eV by relaxing.", "HSE06 often makes so wide a gap too narrow, by a few tenths of an eV or, in the widest, by over 2 eV, so levels may lie further from one edge or both than is given, and one just inside the true gap may be missed."], "on_the_method": {"known_error": "This sort of defect wasn't checked systematically, but donors' levels deeper than 0.1 eV were 0.3 eV from measured ones on average, and anion vacancies' 0.5 eV."}}, "run_times": {"this_property": ["Our DFT code, r²SCAN single point (7 atoms, 100 k-points): 4 s on 4 vCPUs (AMD EPYC).", "Our DFT code, HSE06 single point with band energies (7 atoms, 75 k-points, bands at 5 k-points): 17 s on 16 vCPUs (AMD EPYC).", "Our DFT code, r²SCAN single point with band energies (7 atoms, 147 k-points, bands at 4 k-points): 4 s on 4 vCPUs (AMD EPYC).", "Our DFT code, r²SCAN DFPT Γ-point phonons, permittivity and Born charges with their ground state (7 atoms, 100 k-points, further k-points of its own for the field's response): 17 s on 4 vCPUs (AMD EPYC).", "pydefect, finite-size charge corrections, 43 runs: 2 to 4 s each on 4 vCPUs, summing to 99 s.", "Its runs, timed or not, include those on the perfect crystal, and the semilocal search for the defect's structures."]}}